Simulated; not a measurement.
{"formula": "Rb3Ac3PuS8", "space_group": "R-3m", "property": "band gap", "method": {"name": "HSE06, without phonons or spin–orbit coupling", "program": "dft", "known_error": "We have no test on such magnets, and in our tests on four magnetic dioxides of actinides HSE06 missed the measured gap by 0.3 eV on average."}, "notes": ["The least direct gap is taken within one spin.", "Spin–orbit coupling, which is left out, splits a partly filled f shell, and may change this gap markedly.", "Coordinates of k are in the reciprocal axes of the conventional cell.", "The remaining notes are on the crystal's structure and ground state.", "A partly filled 5f shell has several states in r²SCAN, and a calculation can end in one that is up to 0.1 eV per atom above the lowest, with another gap and another ranking of the magnetic orders.", "r²SCAN puts the filled 5f levels of plutonium too high and the empty ones too low, so the real gap may be much wider than r²SCAN's.", "r²SCAN+rVV10 can choose the wrong magnetic order, or give one to a crystal that really has none."], "caution": "The crystal's structure or ground state is in some doubt; see the notes after the results.", "values": {"band_gap_eV": 2.02, "gap_type": "indirect", "valence_top_at": "Γ", "conduction_bottom_at": "zone-boundary point k = (0, 0.5, 1)", "least_direct_gap_eV": 2.1, "least_direct_gap_at": "zone-boundary point k = (0, 0, 1.5)", "band_gap_with_spin_orbit_eV": null}, "structure": {"cell": {"a": 8.697, "c": 23.019}, "sites": [["Rb", "9d", 0.5, 0, 0.5], ["Ac", "9e", 0.5, 0, 0], ["Pu", "3a", 0, 0, 0], ["S", "6c", 0, 0, 0.264], ["S", "18h", 0.153, 0.847, 0.0636]], "relaxed_in": "r²SCAN+rVV10", "starting_structure": "a calculated one from the Alexandria database"}, "ground_state": {"method": "r²SCAN+rVV10", "program": "dft", "energy_above_hull_meV_per_atom": 47, "band_gap_eV": 0.9, "band_gap_with_spin_orbit_eV": 0.77, "magnetic_order": "ferromagnetic", "kind_of_order_is_decided_in_this_method": false}, "notes_on_the_results": {"notes": ["Both edges belong to the majority spin.", "HSE06 with spin–orbit coupling isn't set up here for magnets. The change that the coupling makes in r²SCAN+rVV10 would leave a gap of 1.90 eV, but what it does to this partly filled shell there needn't hold in HSE06.", "The remaining notes are on the crystal's structure and ground state.", "The ground state's moments on plutonium are the spins alone, without the orbital moments that spin–orbit coupling brings. The real moments on plutonium, and their order, may be quite different, or they may vanish.", "The magnetic order is undecided, since the lowest states are too close to rank with confidence.", "The gap depends on the order: in r²SCAN+rVV10 and on the same k-points, another state, with opposed spins and no net moment, has a gap that is 0.09 eV wider.", "A run with spin–orbit coupling can settle in several states, so it was started both afresh and from the saved density of a run without the coupling. The start from the density gives the values with the coupling, since it ended 43 meV per Pu atom below the fresh start, which had a gap of 1.00 eV. These starts can't rule out a still lower state. Each run that read the density was on the DFT code, and its time includes a repeat of the run that saved it."]}, "run_times": {"this_property": ["HSE06 single point with band energies, 2 runs (15 atoms, 16 k-points, bands at 3 k-points, spin-polarised): 7.2 to 8.7 min each on 32 vCPUs (Intel Xeon).", "PBEsol+U single point, 3 runs (15 atoms, 6 k-points, spin-polarised): 22 s to 2.0 min each on 4 vCPUs (Intel Xeon), summing to 3.3 min.", "PBEsol+U search for the lowest filling of the orbitals (15 atoms, 6 k-points, spin-polarised, light settings): 6.2 min on 4 vCPUs (Intel Xeon).", "Together these used 9.1 vCPU-hours."]}}